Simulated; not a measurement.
{"formula": "Cd4ZnTe5", "space_group": "R3m", "property": "relaxed structure and formation energy", "method": {"name": "r²SCAN+rVV10", "program": "dft", "known_error": "On compounds with a large volume per atom in our tests, it missed measured formation enthalpies by 0.06 eV per atom and volumes by 1.7% on average. Its competing phases and elements may have used any of our builds. Put on one zero, their energies agreed within 0.13 meV per atom in nine of ten, but about one magnetic run in fifty ended in another state."}, "notes": ["A learned potential took the relaxation's first steps, and DFT finished it. No distortion of lower symmetry was looked for, except any that an order of spins or orbitals brings, so the crystal may be unstable against one.", "The values with spin–orbit coupling rest on a further run, with no atom moved. All the others leave it out.", "The hull is built from a list of measured and predicted phases of these elements, in the same method. Most of those were relaxed by a learned potential and then loosely by DFT, which in a few left the potential's cell as it was.", "A label such as Cd1 counts that element's sites, in the structure's order.", "The formation energy is relative to hcp Cd, hcp Zn and trigonal Te.", "Our list of phases has no other structure of this formula, so none was compared.", "Without spin–orbit coupling, a narrow gap in r²SCAN+rVV10 of a compound of Sb, Te, Hg or Tl can be too wide as well as too narrow.", "With spin–orbit coupling a gap in r²SCAN+rVV10 is usually too narrow, so it needn't be nearer the real one than the gap without."], "structure": {"cell": {"a": 4.543, "c": 55.94}, "sites": [["Cd", "3a", 0, 0, 0], ["Cd", "3a", 0, 0, 0.1969], ["Cd", "3a", 0, 0, 0.4015], ["Cd", "3a", 0, 0, 0.5985], ["Zn", "3a", 0, 0, 0.7997], ["Te", "3a", 0, 0, 0.1465], ["Te", "3a", 0, 0, 0.3512], ["Te", "3a", 0, 0, 0.5482], ["Te", "3a", 0, 0, 0.7526], ["Te", "3a", 0, 0, 0.9497]], "relaxed_in": "r²SCAN+rVV10", "before_relaxation": {"source": "a calculated one from the Alexandria database", "space_group": "R3m", "cell": {"a": 4.612, "c": 56.679}, "sites": [["Cd", "3a", 0, 0, 0], ["Cd", "3a", 0, 0, 0.1971], ["Cd", "3a", 0, 0, 0.4015], ["Cd", "3a", 0, 0, 0.5986], ["Zn", "3a", 0, 0, 0.7997], ["Te", "3a", 0, 0, 0.1466], ["Te", "3a", 0, 0, 0.3511], ["Te", "3a", 0, 0, 0.5482], ["Te", "3a", 0, 0, 0.7524], ["Te", "3a", 0, 0, 0.9497]]}}, "values": {"formation_energy_eV_per_atom": -0.507, "energy_above_hull_meV_per_atom": 14, "cohesive_energy_eV_per_atom": 2.46, "band_gap_eV": 1.15, "gap_is_direct": true, "least_direct_gap_eV": 1.15, "density_g_per_cm3": 5.75, "volume_Å3_per_atom": 33.32, "magnetic_order": "none", "formation_energy_with_spin_orbit_eV_per_atom": -0.499, "band_gap_with_spin_orbit_eV": 0.89, "least_direct_gap_with_spin_orbit_eV": 0.89, "dimensions_of_bonding": 3, "is_polar": true, "nearest_neighbours_Å": {"Zn–Te": 2.64, "Cd–Te": 2.8}, "neighbours": {"Cd1, Cd2, Cd3 and Cd4": "4 Te at 2.80 to 2.82 Å [CdTe₄ tetrahedron]", "Zn": "4 Te (1 at 2.64 and 3 at 2.73 Å) [ZnTe₄ tetrahedron, angles 106 to 113°]", "Te1": "3 Zn at 2.73 Å and 1 Cd at 2.82 Å", "Te2, Te3 and Te5": "4 Cd at 2.81 Å", "Te4": "1 Zn at 2.64 Å and 3 Cd at 2.80 Å"}, "lowest_mixture_of_other_formulas": [{"formula": "CdTe", "space_group": "F-43m", "share_of_atoms": 0.8, "formation_energy_eV_per_atom": -0.517, "structure_is_from": "the Materials Project"}, {"formula": "ZnTe", "space_group": "F-43m", "share_of_atoms": 0.2, "formation_energy_eV_per_atom": -0.534, "structure_is_from": "the Materials Project"}], "energy_above_that_mixture_meV_per_atom": 14}, "measured": ["Measured on ZnCd4Te5 (alloy, F-43m): band gap 1.57 eV (300 K, optical transmission cut-on).", "Measured on Cd0.8Zn0.2Te (alloy, F-43m): optical gap 1.57 eV (300 K, transmission cut-on energy, optical transmission)."], "notes_on_the_results": {"notes": ["Through their 4 Te, Cd1 and Cd4 each share corners with 12 Cd (Cd–Te–Cd 108 to 111°). Through their 4 Te, Cd2 and Cd3 each share corners with 9 Cd (Cd–Te–Cd 108 to 111°) and 3 Zn. Through its 4 Te, Zn shares corners with 6 Cd and 6 Zn (Zn–Te–Zn 113°).", "The relaxed crystal is itself among the listed phases, one from Alexandria.", "No moments survive from a start with parallel spins.", "The band gap is direct, at Γ."]}, "run_times": {"relaxation_and_ground_state": ["The learned potential PET-MAD, first guess at the structure, which DFT may not use (10 atoms): 12 s on 4 vCPUs (AMD EPYC).", "r²SCAN+rVV10 single point, 3 runs (10 atoms): from 9 s (25 k-points) to 10 s (128 k-points) on 4 vCPUs, summing to 29 s.", "r²SCAN+rVV10 relaxation (10 atoms, 25 k-points, 5 steps): 15 s on 4 vCPUs (Intel Xeon 6975P-C).", "r²SCAN+rVV10 single point with band energies, 2 runs (10 atoms, 25 k-points): 13 s (bands at 35 k-points) and 26 s (bands at 7 k-points) on 4 vCPUs (AMD EPYC).", "r²SCAN+rVV10+SOC single point with band energies (10 atoms, 25 k-points, bands at 8 k-points): 62 s on 4 vCPUs (Intel Xeon Platinum 8259CL).", "r²SCAN+rVV10+SOC single point with band energies (10 atoms, 25 k-points, with a search for the band edges over many further k-points): 4 s on one H100 GPU.", "Together these used 10 vCPU-minutes and 4 s of an H100."]}}